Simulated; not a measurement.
{"formula": "Cs2PtSb2", "space_group": "Cmcm", "property": "band gap", "method": {"name": "HSE06, without phonons or spin–orbit coupling, but for the values that name the coupling", "program": "dft", "known_error": "In our tests on nine compounds of Pd, Pt or Ir without moments, none an oxide, fluoride or chloride, HSE06 missed the measured gap by 0.3 eV on average, either way."}, "notes": ["HSE06's band edges were sought on its k-mesh, at points where the ground state's bands lie at or near their edges, and where its own levels pointed to a narrower gap. So a place that symmetry doesn't fix is usually taken from those bands, and is only rough.", "The change that spin–orbit coupling makes to the gap is from HSE06 made self-consistent with it.", "Coordinates of k are in the reciprocal axes of the conventional cell."], "structure": {"cell": {"a": 7.438, "b": 15.009, "c": 6.873}, "sites": [["Cs", "4c", 0, 0.1972, 0.25], ["Cs", "4c", 0, 0.6042, 0.25], ["Pt", "4a", 0, 0, 0], ["Sb", "8g", 0.1884, 0.9015, 0.25]], "relaxed_in": "r²SCAN+rVV10", "starting_structure": "a calculated one from the Materials Project"}, "values": {"band_gap_eV": 1.24, "gap_type": "indirect", "valence_top_at": "near k = (0.03, 0.06, 0.46)", "conduction_bottom_at": "near k = (0.54, 0.02, 0.34)", "least_direct_gap_eV": 1.43, "least_direct_gap_at": "near k = (0.54, 0.02, 0.34)", "band_gap_with_spin_orbit_eV": 1.2, "least_direct_gap_with_spin_orbit_eV": 1.33}, "ground_state": {"method": "r²SCAN+rVV10", "program": "dft", "energy_above_hull_meV_per_atom": 0, "band_gap_eV": 0.91, "band_gap_with_spin_orbit_eV": 0.86, "magnetic_order": "none"}, "run_times": {"this_property": ["HSE06 single point with band energies, 2 runs (10 atoms): 21 s (3×3×3 k-mesh, bands at 3 k-points) and 45 s (48 k-points, bands at 7 k-points) on 16 vCPUs (AMD EPYC).", "HSE06+SOC single point with band energies (10 atoms, 3×3×3 k-mesh, bands at 3 k-points): 2.2 min on 32 vCPUs (AMD EPYC).", "Together these used 90 vCPU-minutes."]}}